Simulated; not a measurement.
{"formula": "Sb3SeI7", "space_group": "P3m1", "property": "Bader charges", "method": {"name": "r²SCAN+rVV10, with Bader's analysis of the density", "program": "our DFT code", "known_error": "In our tests on over 100 crystals, our DFT code's and VASP's mean charges of an element differed by 0.01 e in the median, and by about 0.3 e at most, in perchlorates, where our DFT code's match a calculation with all the electrons."}, "notes": ["A Bader charge is not an oxidation state: in a salt it's usually smaller, and in an alloy it also counts how the atoms share the space.", "Our own script averages the atoms' charges, and gives any maximum of the density on a bond between two like atoms of a non-metal or metalloid to those atoms.", "The values leave out spin–orbit coupling.", "The remaining notes are on the crystal's structure and ground state.", "The gap of a halide in r²SCAN+rVV10 is typically 25 to 35% too narrow, by our tests.", "With spin–orbit coupling a gap in r²SCAN+rVV10 is usually too narrow, so it needn't be nearer the real one than the gap without."], "values": {"mean_charges_e": {"Sb": 1.04, "Se": -0.61, "I": -0.36}, "mean_basin_volumes_Å3": {"Sb": 23.2, "Se": 35.4, "I": 45.6}}, "structure": {"cell": {"a": 8.45, "c": 6.867}, "sites": [["Sb", "3d", 0.1591, 0.8409, 0], ["Se", "1a", 0, 0, 0.2183], ["I", "1b", "1/3", "2/3", 0.7219], ["I", "3d", 0.5041, 0.4959, 0.2512], ["I", "3d", 0.8332, 0.1668, 0.7293]], "relaxed_in": "r²SCAN+rVV10", "starting_structure": "a calculated one from the Alexandria database"}, "ground_state": {"method": "r²SCAN+rVV10", "program": "our DFT code", "energy_above_hull_meV_per_atom": 16, "magnetic_order": "none"}, "run_times": {"this_property": ["Our DFT code, r²SCAN+rVV10 single point with Bader charges (11 atoms, 150 k-points): 60 s on 4 vCPUs (Intel Xeon)."]}}